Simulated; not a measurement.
{"formula": "Li2PbGeSe4", "space_group": "I-42m", "property": "refractive index and optical absorption", "method": {"name": "r²SCAN by independent particles, moved to HSE06's gap, without excitons, local fields, phonons or spin–orbit coupling", "program": "dft", "known_error": "In our tests on 54 crystals with direct gaps over 1.2 eV, it missed the refractive index measured below the gap by 3% on average, while Abbe numbers were about a quarter too high, and absorption near the edge was often only half the measured."}, "notes": ["If p, d or f levels of Pb form a band edge, spin–orbit coupling mixes them, which can brighten a weak or forbidden transition, though not one that parity forbids.", "The onsets share the error of HSE06's gap. In our tests on 56 compounds of Tl, Pb or Bi, HSE06 without spin–orbit coupling missed the measured gap by 0.5 eV on average, and was usually too wide.", "Coordinates of k are in the reciprocal axes of the conventional cell.", "The remaining notes are on the crystal's structure and ground state.", "Without spin–orbit coupling, the gap in r²SCAN of a compound of Pb, Bi or Po can be far wider than the real one, as it is in PbTe and Bi₂Te₃.", "With spin–orbit coupling a gap in r²SCAN is usually too narrow, so it needn't be nearer the real one than the gap without."], "caution": "Some of these results are doubtful; see the notes after them.", "structure": {"cell": {"a": 6.863, "c": 8.152}, "sites": [["Li", "4d", 0, 0.5, 0.25], ["Pb", "2a", 0, 0, 0], ["Ge", "2b", 0, 0, 0.5], ["Se", "8i", 0.1997, 0.1997, 0.3354]], "relaxed_in": "r²SCAN", "starting_structure": "a calculated one, made by putting other elements into a structure from the Materials Project or the Crystallography Open Database and relaxing it with the learned potential PET-OMat"}, "values": {"refractive_index_at_long_wavelengths": 2.78, "electronic_permittivity": 7.72, "refractive_index_at_589_nm": 3.16, "refractive_index_at_589_nm_by_polarisation": {"across c": 3.17, "along c": 3.13}, "birefringence_at_long_wavelengths": 0.028, "birefringence_at_589_nm": 0.044, "abbe_number": null, "onset_of_direct_absorption_at_1_per_μm_eV": 2.59, "onset_above_band_gap_eV": 0.22, "onset_of_direct_absorption_at_10_per_μm_eV": 2.75, "direct_absorption_at_589_nm_per_μm": 0, "efficiency_of_an_ideal_solar_cell_0.5_μm_thick_by_direct_absorption_percent": 9.9}, "ground_state": {"method": "r²SCAN", "program": "dft", "energy_above_hull_meV_per_atom": 0, "magnetic_order": "none"}, "notes_on_the_results": {"notes": ["Every transition is moved up by 0.47 eV, which makes the least direct gap 2.50 eV, as in HSE06. The band gap in HSE06 is 2.37 eV, and without phonons nothing is absorbed between the two.", "The transition across r²SCAN's least direct gap, at the zone-boundary point k = (0, 0, 1), is forbidden or nearly so: its Kane energy 2|p|²/m is under 0.01 eV. The first transition at that point whose mean Kane energy is 1 eV or more lies 0.45 eV higher.", "The polarisations' onsets lie close together: their spread, from where one reaches 1 per μm to where all do, is 0.06 eV.", "Up to 10 eV, the mean ε₂, smoothed by 0.1 eV, has peaks of 13 at 3.6 eV, 12 at 4.3 eV, 8.5 at 6.8 eV and 4.3 at 9.7 eV.", "The mean index rises by 0.5538 from 656 to 486 nm, for an Abbe number of 3.9, which doesn't count, since the crystal absorbs at or near those wavelengths.", "Sunlight (AM1.5G) offers 8.0 mA/cm² above the band gap of 2.37 eV, of which a film 500 nm thick on a mirror, with no reflection at its front, absorbs 5.3 by direct transitions. With only the radiative loss of a perfect absorber with that gap, a film's efficiency would be 9.9%.", "Spin–orbit coupling, which is left out, narrows the least direct gap by 0.90 eV, and may move the onsets by as much. The absorption at 589 nm could then be much stronger. A solar cell's efficiency could be far from this one."]}, "run_times": {"this_property": ["HSE06 single point with band energies (8 atoms, 75 k-points, bands at 7 k-points): 27 s on 16 vCPUs (Intel Xeon).", "r²SCAN single point with independent-particle optics (8 atoms, 5×5×5 k-mesh, 85 bands, k·p interpolation between the k-points): 43 s on 4 vCPUs (Intel Xeon).", "r²SCAN single point with independent-particle optics (8 atoms, 5×5×5 k-mesh, 1 k-point for the optics, 15 empty bands): 14 s on 4 vCPUs (Intel Xeon).", "Together these used 11 vCPU-minutes."]}}